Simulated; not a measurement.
{"formula": "Sr2PbO4", "space_group": "Pbam", "property": "Seebeck coefficient against doping and temperature", "of": {"carriers": "electrons"}, "method": {"name": "Boltzmann equation at a constant relaxation time, on r²SCAN's bands with spin–orbit coupling", "program": "The DFT code and BoltzTraP2 26.3.1", "known_error": "In our only tests with gaps over 1 eV in r²SCAN, on three oxides and TiCoSb, whose gaps reach 2.2 eV, it fell short of all 14 measured coefficients, typically by a third. Our checks add no k-points between the lines that a note describes, so a value can occasionally be off by several times what they show, above all where many bands cross near an edge, as in a supercell."}, "notes": ["Each mass is that of one parabolic band with as many electrons and the same conductivity or Seebeck coefficient.", "The values without an axis are for grains of all orientations side by side.", "While one sign of carrier conducts, the coefficient depends on how the relaxation time changes with energy, and not on its length. The second set of values has scattering in proportion to the density of states, which in doped crystals missed measurements by more, nearly always falling short, and sometimes had the wrong sign.", "The highest power factor is sought among the dopings of 10¹⁷ to 10²¹ per cm³ that give the coefficient the carriers' own sign, and leave the Fermi level within 0.5 eV of the gap.", "Doping only moves the Fermi level in the static crystal's bands, which is crude at 10²¹ per cm³. Phonon drag and polarons are left out, and whether the crystal can be so doped or so heated isn't calculated.", "The remaining notes are on the crystal's structure and ground state.", "The gap in r²SCAN is typically 20 to 30% too narrow, by our tests."], "caution": "Some of these results are doubtful; see the notes after them.", "structure": {"cell": {"a": 6.168, "b": 10.132, "c": 3.512}, "sites": [["Sr", "4g", 0.0742, 0.3191, 0], ["Pb", "2b", 0, 0, 0.5], ["O", "4g", 0.2247, 0.0508, 0], ["O", "4h", 0.1329, 0.8072, 0.5]], "relaxed_in": "r²SCAN", "starting_structure": "a measured one from the Crystallography Open Database"}, "values": {"net_doping_per_cm3": [1e+18, 1e+19, 1e+20, 1e+21], "seebeck_coefficient_microvolt_per_K": {"300 K": [-377, -190, -58, null], "600 K": [-469, -275, -109, null], "900 K": [-524, -328, -150, null]}, "seebeck_coefficient_with_scattering_by_density_of_states_microvolt_per_K": {"300 K": [-331, -147, -32, null], "600 K": [-418, -225, -68, null], "900 K": [-469, -274, -100, null]}, "seebeck_coefficient_by_axis_microvolt_per_K": {"a": {"300 K": [-376, -188, -57, null], "600 K": [-467, -273, -107, null], "900 K": [-522, -326, -147, null]}, "b": {"300 K": [-377, -189, -57, null], "600 K": [-468, -273, -107, null], "900 K": [-522, -326, -147, null]}, "c": {"300 K": [-379, -191, -59, null], "600 K": [-471, -277, -111, null], "900 K": [-528, -332, -154, null]}}, "conductivity_over_relaxation_time_1e18_per_ohm_m_s": {"300 K": [0.068, 0.67, 6.1, null], "600 K": [0.064, 0.64, 5.9, null], "900 K": [0.061, 0.6, 5.7, null]}, "conductivity_over_relaxation_time_by_axis_1e18_per_ohm_m_s": {"a": {"300 K": [0.062, 0.61, 5.4, null], "600 K": [0.058, 0.57, 5.2, null], "900 K": [0.054, 0.54, 5.0, null]}, "b": {"300 K": [0.06, 0.59, 5.3, null], "600 K": [0.057, 0.56, 5.2, null], "900 K": [0.053, 0.53, 4.9, null]}, "c": {"300 K": [0.081, 0.81, 7.5, null], "600 K": [0.078, 0.78, 7.3, null], "900 K": [0.075, 0.75, 7.1, null]}}, "fermi_level_above_the_conduction_band_bottom_eV": {"300 K": [-0.05, 0.02, 0.18, null], "600 K": [-0.15, -0.02, 0.17, null], "900 K": [-0.28, -0.09, 0.14, null]}, "conductivity_mass_in_electron_masses": {"300 K": [0.42, 0.42, 0.46, null], "600 K": [0.44, 0.44, 0.48, null], "900 K": [0.46, 0.47, 0.5, null]}, "seebeck_mass_in_electron_masses": {"300 K": [0.4, 0.41, 0.42, null], "600 K": [0.41, 0.42, 0.43, null], "900 K": [0.42, 0.43, 0.44, null]}, "highest_power_factor_over_relaxation_time_1e10_W_per_m_K2_s": {"300 K": 2.6, "600 K": 7.2, "900 K": 13}, "doping_at_that_power_factor_per_cm3": {"300 K": 2e+19, "600 K": 7e+19, "900 K": 1e+20}, "seebeck_coefficient_at_that_power_factor_microvolt_per_K": {"300 K": -133, "600 K": -134, "900 K": -137}, "gap_of_these_bands_eV": 1.88}, "ground_state": {"method": "r²SCAN", "program": "dft", "energy_above_hull_meV_per_atom": 0, "magnetic_order": "none"}, "notes_on_the_results": {"notes": ["The bands have a gap of 1.88 eV, against a gap of 1.87 eV without spin–orbit coupling.", "Within 0.3 eV of their bottom, the conduction bands have minima at Γ (one valley).", "The sums count the calculated bands' states within 1.2 eV of the band edges, with BoltzTraP2's limit on the Fermi function's argument (fd._FD_XMAX) set to 60. For the second set, our script finds the mean squared velocity at each energy in bins of 0.005 meV, on up to eight randomly shifted k-meshes.", "BoltzTraP2 interpolated the bands from 422 k-points that symmetry leaves distinct, and misses further points near the edges by about 1 meV. The crystal's lattice planes lie up to 10.1 Å apart, so each k-point near a band edge was put on a line of 12 across the zone, at right angles to those planes. As a check, the sums were repeated with lines of half as many, and with a Fourier series that is smoother from one line to the next, each time with other random shifts. That changes the given tables of Seebeck coefficients and conductivities by 5% or less, with a coefficient's size taken as at least 86 μV/K and at most 500.", "A null Seebeck coefficient at one doping is where the Fermi level would lie over 0.5 eV beyond the gap, which wasn't calculated.", "The remaining notes are on the crystal's structure and ground state.", "Learned potentials relaxed some other structures of this formula and put them higher, and DFT didn't calculate them, so one may still be lower."]}, "run_times": {"this_property": ["r²SCAN+SOC single point with band energies, 3 runs (14 atoms, 48 k-points): from 15 s (bands at 42 k-points) to 32 s (bands at 126 k-points) on 16 vCPUs (AMD EPYC), summing to 62 s.", "r²SCAN+SOC single point with band energies, 2 runs (14 atoms, 48 k-points): 67 s (bands at 137 k-points) and 2.4 min (bands at 136 k-points) on 16 vCPUs (Intel Xeon).", "BoltzTraP2, band interpolation and Boltzmann transport, 3 runs (14 atoms, 18 bands): from 14 s to 16 s (both of those: 422 irreducible k-points) on 4 vCPUs (AMD EPYC), summing to 45 s.", "BoltzTraP2, band interpolation and search for valleys (14 atoms, 18 bands, 155 irreducible k-points): 4 s on 4 vCPUs (AMD EPYC).", "Together these used 77 vCPU-minutes."]}}